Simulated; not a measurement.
{"formula": "CaTi2O5", "space_group": "C2", "property": "relaxed structure and formation energy", "method": {"name": "r²SCAN", "program": "dft", "known_error": "On oxides and halides in our tests, it missed measured formation enthalpies by 0.07 eV per atom and volumes by 1% on average. Its competing phases and elements may have used any of our builds. Put on one zero, their energies agreed within 0.13 meV per atom in nine of ten, but about one magnetic run in fifty ended in another state."}, "notes": ["A learned potential took the relaxation's first steps, and DFT finished it. No distortion of lower symmetry was looked for, except any that an order of spins or orbitals brings, so the crystal may be unstable against one.", "The hull is built from a list of measured and predicted phases of these elements, in the same method. Most of those were relaxed by a learned potential and then loosely by DFT, which in a few left the potential's cell as it was.", "In our tests the cohesive energies of 22 transition metals missed by 0.4 eV per atom on average, and a compound carries its elements' errors in proportion.", "A label such as Ca1 counts that element's sites, in the structure's order.", "The formation energy is relative to fcc Ca, ω-Ti (lower in r²SCAN than its usual form) and O₂ molecules.", "The gap in r²SCAN is typically 20 to 30% too narrow, by our tests."], "values": {"formation_energy_eV_per_atom": -3.364, "energy_above_hull_meV_per_atom": 44, "cohesive_energy_eV_per_atom": 6.57, "band_gap_eV": 2.51, "gap_is_direct": false, "least_direct_gap_eV": 3.19, "density_g_per_cm3": 3.77, "volume_Å3_per_atom": 11.87, "magnetic_order": "none", "dimensions_of_bonding": 3, "is_polar": true, "nearest_neighbours_Å": {"Ti–O": 1.79, "Ca–O": 2.35}, "neighbours": {"Ca1": "12 O at 2.49 to 2.97 Å [CaO₁₂ cuboctahedron]", "Ca2": "10 O (5 at 2.35 to 2.39, 1 at 2.89 and 4 at 3.27 to 3.37 Å) [2 more O at 3.75 to 3.83 Å]", "Ti1, Ti2 and Ti3": "6 O at 1.79 to 2.30 Å [TiO₆ octahedron, uneven bonds, angles 75 to 112°]", "O1": "2 Ti at 1.87 Å (175° apart) and 4 Ca (2 at 3.28 and 2 at 3.29 Å)", "O2": "2 Ti at 1.82 and 1.98 Å (172° apart) and 2 Ca at 2.79 and 2.89 Å", "O3": "2 Ti at 1.84 and 1.93 Å (144° apart) and 2 Ca at 2.49 and 2.53 Å", "O4": "3 Ti (1 at 1.79, 1 at 2.22 and 1 at 2.30 Å) and 2 Ca at 2.81 and 2.85 Å", "O5": "2 Ti at 1.82 and 2.03 Å (99° apart) and 2 Ca at 2.35 and 2.36 Å", "O6": "3 Ti (2 at 1.93 and 1 at 2.15 Å) and 1 Ca at 2.97 Å", "O7": "1 Ti at 1.79 Å and 3 Ca (1 at 2.38 and 2 at 2.39 Å)", "O8": "4 Ti at 1.96 to 2.17 Å"}, "shortest_distances_of_other_pairs_Å": {"Ti–Ti": 2.93, "Ca–Ti": 3.39, "Ca–Ca": 3.63}, "lowest_mixture_of_other_formulas": [{"formula": "CaTiO3", "space_group": "Pnma", "share_of_atoms": 0.625, "formation_energy_eV_per_atom": -3.447, "structure_is_from": "the Materials Project"}, {"formula": "TiO2", "space_group": "I4_1/amd", "share_of_atoms": 0.375, "formation_energy_eV_per_atom": -3.326, "structure_is_from": "the Materials Project"}], "energy_above_that_mixture_meV_per_atom": 37}, "structure": {"cell": {"a": 16.836, "b": 3.795, "c": 9.074, "beta": 100.66}, "sites": [["Ca", "2a", 0, 0, 0], ["Ca", "4c", 0.1613, 0.9964, 0.5229], ["Ti", "4c", 0.0404, 0.5142, 0.7061], ["Ti", "4c", 0.1551, 0.494, 0.1916], ["Ti", "4c", 0.2075, 0.4923, 0.8706], ["O", "2b", 0, 0.494, 0.5], ["O", "4c", 0.0448, 0.993, 0.7195], ["O", "4c", 0.0447, 0.4928, 0.1776], ["O", "4c", 0.1135, 0.4931, 0.9359], ["O", "4c", 0.1568, 0.4947, 0.6751], ["O", "4c", 0.1696, 0.9937, 0.1654], ["O", "4c", 0.1956, 0.4951, 0.3889], ["O", "4c", 0.2376, 0.993, 0.8936]], "relaxed_in": "r²SCAN", "before_relaxation": {"source": "a guess, made by putting other elements into another crystal's structure, and relaxing or resizing it with learned potentials", "space_group": "C2", "cell": {"a": 16.827, "b": 3.776, "c": 9.115, "beta": 100.74}, "sites": [["Ca", "2a", 0, 0, 0], ["Ca", "4c", 0.1603, 0.9966, 0.5237], ["Ti", "4c", 0.04, 0.5118, 0.7056], ["Ti", "4c", 0.1557, 0.4956, 0.1937], ["Ti", "4c", 0.2066, 0.4942, 0.8712], ["O", "2b", 0, 0.4938, 0.5], ["O", "4c", 0.0442, 0.9938, 0.7175], ["O", "4c", 0.0454, 0.4936, 0.1795], ["O", "4c", 0.1125, 0.4953, 0.935], ["O", "4c", 0.1567, 0.4955, 0.6764], ["O", "4c", 0.1697, 0.995, 0.1649], ["O", "4c", 0.1958, 0.4956, 0.3896], ["O", "4c", 0.2377, 0.9945, 0.8937]]}}, "notes_on_the_results": {"notes": ["Through its 12 O, Ca1 shares faces with 2 Ca and 8 Ti, and corners with 4 Ca and 6 Ti. Through its 10 O, Ca2 shares faces with 2 Ca and 2 Ti, edges with 3 Ca and 5 Ti, and corners with 4 Ca and 4 Ti. Through its 6 O, Ti1 shares faces with 4 Ca, an edge with 1 Ti, and corners with 2 Ca and 5 Ti (Ti–O–Ti 144 to 175°). Through its 6 O, Ti2 shares faces with 2 Ca, edges with 3 Ca and 3 Ti, and corners with 4 Ti (Ti–O–Ti 144 to 164°). Through its 6 O, Ti3 shares edges with 2 Ca and 6 Ti, and corners with 5 Ca and 2 Ti (Ti–O–Ti 150°).", "The crystal lies 44 meV per atom above another structure of this formula, one built by analogy with a form of CaGe₂O₅, in space group Pbam. That structure has a formation energy of −3.408 eV per atom and 11.8 Å³ per atom, and is listed with 32 atoms in its primitive cell. On its own mesh of k-points, that structure's gap is 3.1 eV in r²SCAN.", "The TiO₂ in the mixture lies 14 meV per atom below its usual form, which is in space group P4_2/mnm (COD 9001681).", "The relaxed crystal is itself among the listed phases, one built by analogy with a form of BaTi₂O₅.", "No moments survive from a start with parallel spins.", "The band gap is indirect, from the zone-boundary point k = (0.5, 0.5, −0.5) to the zone-boundary point k = (1, 0, −0.5). The least direct gap lies at the zone-boundary point k = (1, 0, −0.5). Here k is in the reciprocal axes of the conventional cell."]}, "run_times": {"relaxation_and_ground_state": ["The learned potential PET-MAD, first guess at the structure, which DFT may not use (24 atoms): 16 s on 4 vCPUs (AMD EPYC).", "r²SCAN single point (24 atoms, 36 k-points, spin-polarised): 30 s on 4 vCPUs (AMD EPYC).", "r²SCAN relaxation, 2 runs (24 atoms): 20 s (36 k-points, 8 steps) and 24 s (150 k-points, 2 steps) on 16 vCPUs (AMD EPYC).", "r²SCAN single point with band energies (24 atoms, 36 k-points, bands at 61 k-points): 21 s on 16 vCPUs (AMD EPYC).", "r²SCAN single point with band energies (24 atoms, 36 k-points, bands at 13 k-points): 26 s on 4 vCPUs (AMD EPYC).", "Together these used 22 vCPU-minutes."]}}